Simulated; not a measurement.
{"formula": "GeSb4S7", "space_group": "P2_1/m", "property": "relaxed structure and formation energy", "method": {"name": "r²SCAN+rVV10", "program": "dft", "known_error": "On crystals of molecules or chains in our tests, it missed measured formation enthalpies by 0.07 eV per atom and volumes by 3% on average. Its competing phases and elements may have used any of our builds. Put on one zero, their energies agreed within 0.13 meV per atom in nine of ten, but about one magnetic run in fifty ended in another state."}, "notes": ["A learned potential took the relaxation's first steps, and DFT finished it. No distortion of lower symmetry was looked for, except any that an order of spins or orbitals brings, so the crystal may be unstable against one.", "The values with spin–orbit coupling rest on a further run, with no atom moved. All the others leave it out.", "The hull is built from a list of measured and predicted phases of these elements, in the same method. Most of those were relaxed by a learned potential and then loosely by DFT, which in a few left the potential's cell as it was.", "A label such as Sb1 counts that element's sites, in the structure's order.", "The gap in r²SCAN+rVV10 is typically 20 to 30% too narrow, by our tests."], "caution": "Some of these results are doubtful; see the notes after them.", "structure": {"cell": {"a": 11.343, "b": 3.814, "c": 13.97, "beta": 104.97}, "sites": [["Ge", "2e", 0.1377, 0.25, 0.2924], ["Sb", "2e", 0.4245, 0.25, 0.8759], ["Sb", "2e", 0.555, 0.25, 0.613], ["Sb", "2e", 0.8378, 0.25, 0.0272], ["Sb", "2e", 0.8479, 0.25, 0.4515], ["S", "2e", 0.0099, 0.25, 0.6088], ["S", "2e", 0.026, 0.25, 0.8923], ["S", "2e", 0.261, 0.25, 0.4617], ["S", "2e", 0.3926, 0.25, 0.0434], ["S", "2e", 0.5409, 0.25, 0.3172], ["S", "2e", 0.7386, 0.25, 0.7524], ["S", "2e", 0.7467, 0.25, 0.1744]], "relaxed_in": "r²SCAN+rVV10", "before_relaxation": {"source": "a guess, made by putting other elements into another crystal's structure, and relaxing or resizing it with learned potentials", "space_group": "P2_1/m", "cell": {"a": 11.243, "b": 3.853, "c": 14.585, "beta": 104.57}, "sites": [["Ge", "2e", 0.1374, 0.25, 0.2948], ["Sb", "2e", 0.4264, 0.25, 0.8807], ["Sb", "2e", 0.5545, 0.25, 0.6141], ["Sb", "2e", 0.8382, 0.25, 0.0278], ["Sb", "2e", 0.8485, 0.25, 0.4587], ["S", "2e", 0.0158, 0.25, 0.6054], ["S", "2e", 0.0261, 0.25, 0.8956], ["S", "2e", 0.2595, 0.25, 0.4564], ["S", "2e", 0.391, 0.25, 0.0401], ["S", "2e", 0.5419, 0.25, 0.3191], ["S", "2e", 0.7396, 0.25, 0.7478], ["S", "2e", 0.7435, 0.25, 0.1685]]}}, "values": {"formation_energy_eV_per_atom": -0.296, "energy_above_hull_meV_per_atom": 25, "cohesive_energy_eV_per_atom": 3.36, "band_gap_eV": 1.24, "gap_is_direct": false, "least_direct_gap_eV": 1.35, "density_g_per_cm3": 4.46, "volume_Å3_per_atom": 24.33, "magnetic_order": "none", "formation_energy_with_spin_orbit_eV_per_atom": -0.288, "band_gap_with_spin_orbit_eV": 1.21, "least_direct_gap_with_spin_orbit_eV": 1.31, "dimensions_of_bonding": 1, "is_polar": false, "nearest_neighbours_Å": {"Ge–S": 2.42, "Sb–S": 2.46}, "neighbours": {"Ge": "5 S (1 at 2.42, 2 at 2.54 and 2 at 3.09 Å) [GeS₃ trigonal pyramid; 2 more S at 3.36 Å]", "Sb1 and Sb4": "5 S at 2.46 to 2.83 Å", "Sb2": "5 S (1 at 2.46, 2 at 2.51 and 2 at 3.19 Å) [SbS₃ trigonal pyramid; 1 more S at 3.46 Å]", "Sb3": "6 S (3 at 2.53, 2 at 3.18 and 1 at 3.19 Å) [SbS₃ trigonal pyramid; 1 more S at 3.71 Å]", "S1": "3 Sb (1 at 2.47 and 2 at 2.77 Å) and 2 Ge at 3.09 Å", "S2": "3 Sb (2 at 2.53 and 1 at 3.19 Å, the nearest two 98° apart)", "S3": "1 Ge at 2.42 Å and 4 Sb (2 at 2.72 and 2 at 3.19 Å)", "S4": "5 Sb (1 at 2.46, 2 at 2.83 and 2 at 3.18 Å)", "S5": "2 Sb at 2.51 Å (99° apart)", "S6": "1 Sb at 2.46 Å and 2 Ge at 2.54 Å", "S7": "3 Sb (1 at 2.53 and 2 at 2.68 Å)"}, "shortest_distances_of_other_pairs_Å": {"Sb–Sb": 3.62, "Ge–Ge": 3.81, "Ge–Sb": 3.89}, "lowest_mixture_of_other_formulas": [{"formula": "Sb2S3", "space_group": "Pnma", "share_of_atoms": 0.694, "formation_energy_eV_per_atom": -0.319, "structure_is_from": "the Materials Project"}, {"formula": "GeS2", "space_group": "I-42d", "share_of_atoms": 0.25, "formation_energy_eV_per_atom": -0.399, "structure_is_from": "the Materials Project"}, {"formula": "Sb", "share_of_atoms": 0.056}], "energy_above_that_mixture_meV_per_atom": 25}, "notes_on_the_results": {"notes": ["Through its 5 S, Ge shares edges with 2 Ge and 5 Sb, and corners with 2 Sb. Through its 5 to 6 S, each Sb shares edges with 0 to 3 Ge and 3 to 7 Sb, and corners with 0 to 2 Ge and 2 Sb (Sb–S–Sb 167 to 171°).", "The strongest bonds, judged by their lengths, form chains, and the shortest contact between those is Sb–S at 3.19 Å.", "The formation energy is relative to diamond Ge, rhombohedral Sb and orthorhombic S₈.", "Learned potentials relaxed some other structures of this formula and put them higher, and DFT didn't calculate them, so one may still be lower.", "No moments survive from a start with parallel spins.", "The band gap is indirect, from Γ to the zone-boundary point k = (0.5, 0, 0). At their nearest, the two edges' k-points lie 0.29 Å⁻¹ apart. The least direct gap lies at a point near k = (0.38, 0, 0.09). Here k is in the reciprocal axes of the conventional cell."]}, "run_times": {"relaxation_and_ground_state": ["The learned potential PET-MAD, first guess at the structure, which DFT may not use (24 atoms): 12 s on 4 vCPUs (AMD EPYC).", "r²SCAN+rVV10 single point (24 atoms, 18 k-points, spin-polarised): 10 s on 16 vCPUs (AMD EPYC).", "r²SCAN+rVV10 single point (24 atoms, 15 k-points): 16 s on 4 vCPUs (AMD EPYC).", "r²SCAN+rVV10 relaxation, 2 runs (24 atoms): 18 s (18 k-points, 9 steps) and 27 s (72 k-points, 6 steps) on 16 vCPUs (AMD EPYC).", "r²SCAN+rVV10 single point with band energies, 3 runs (24 atoms, 18 k-points): from 8 s (bands at 10 k-points) to 18 s (bands at 51 k-points) on 16 vCPUs (AMD EPYC), summing to 36 s.", "r²SCAN+rVV10+SOC single point with band energies (24 atoms, 15 k-points, bands at 13 k-points): 28 s on 16 vCPUs (AMD EPYC).", "Together these used 34 vCPU-minutes."]}}